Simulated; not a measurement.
{"formula": "C6H5N2O6Rb", "space_group": "P2_1/c", "property": "orbital make-up of the electronic states", "method": {"name": "r²SCAN+rVV10, with Löwdin's projections of the states", "program": "our DFT code", "known_error": "In our tests on 61 crystals, our DFT code and VASP agreed within 0.05 eV on a centre and 1 point on a share nine times in ten, but another choice of orbitals often changes a share by 10 to 60% of itself, and typically moves a centre by 0.1 eV, or by 0.3 for an early metal's d and 0.7 for a metal's p."}, "notes": ["Our DFT code projects the states on free atoms' orbitals, made orthogonal by Löwdin's method, and our own script averages over energy, so counts and shares are approximate.", "A shell's centre is the mean energy of the middle 80% of its filled states, over all its element's atoms, and its marks are the means around their 10% and 90% points. Its count includes its share of the bonds, so a formally empty shell has one too.", "What a shell has below the lowest energy that is counted, as in the 2s bands of N, O and F, is left out, so its count can be short.", "Energies are from the valence-band top, and states are counted down to −12 eV, or −17 for Rb 4p. A shell may have gaps between its marks, so its centre is a mean and needn't be a level. Weight in a distant band can pull a mark far out, and the centre too.", "The shares of the highest filled and the lowest empty state are means over any states that are degenerate with them. Those within 0.3 eV can differ, since a flatter band nearby can outweigh that state.", "The rest of the states lies in shells that aren't named, such as most elements' outer s, or in no orbital, as between the atoms. Most metals' empty p shells aren't projected on, so their neighbours' counts and shares take in part of that weight.", "These states are calculated without spin–orbit coupling, which would split Rb 4p.", "The remaining notes are on the crystal's structure and ground state.", "The gap in r²SCAN+rVV10 is typically 20 to 30% too narrow, by our tests."], "caution": "The crystal's structure or ground state is in some doubt; see the notes after the results.", "structure": {"cell": {"a": 5.656, "b": 20.705, "c": 7.235, "beta": 91.57}, "sites": [["Rb", "4e", 0.186, 0.0081, 0.2339], ["C", "4e", 0.0143, 0.1445, 0.5339], ["C", "4e", 0.1018, 0.2395, 0.0734], ["C", "4e", 0.1169, 0.7238, 0.5133], ["C", "4e", 0.1641, 0.1972, 0.5941], ["C", "4e", 0.2078, 0.6644, 0.0543], ["C", "4e", 0.2686, 0.7284, 0.0793], ["O", "4e", 0.0636, 0.6157, 0.4589], ["O", "4e", 0.0776, 0.0867, 0.5542], ["O", "4e", 0.3297, 0.0389, 0.8554], ["O", "4e", 0.3599, 0.6452, 0.6362], ["O", "4e", 0.3764, 0.5633, 0.0501], ["O", "4e", 0.4794, 0.1334, 0.2562], ["N", "4e", 0.1834, 0.6583, 0.5366], ["N", "4e", 0.377, 0.6174, 0.1196], ["H", "4e", 0.2172, 0.201, 0.1221], ["H", "4e", 0.2669, 0.0571, 0.7391], ["H", "4e", 0.3314, 0.184, 0.6605], ["H", "4e", 0.4259, 0.0738, 0.9052], ["H", "4e", 0.4362, 0.7409, 0.1451]], "relaxed_in": "r²SCAN+rVV10", "starting_structure": "a measured one from the Crystallography Open Database"}, "values": {"filled_shells": {"Rb 4p": {"electrons_per_atom": 6.0, "centre_eV": -8.6, "lower_mark_eV": -9.0, "upper_mark_eV": -7.8}, "C 2p": {"electrons_per_atom": 2.7, "centre_eV": -5.12, "lower_mark_eV": -9.9, "upper_mark_eV": -0.9}, "O 2p": {"electrons_per_atom": 4.6, "centre_eV": -3.5, "lower_mark_eV": -8.2, "upper_mark_eV": -0.9}, "N 2p": {"electrons_per_atom": 1.9, "centre_eV": -7.92, "lower_mark_eV": -9.0, "upper_mark_eV": -6.4}, "H 1s": {"electrons_per_atom": 0.6, "centre_eV": -6.19, "lower_mark_eV": -9.8, "upper_mark_eV": -3.8}}, "shares_within_0.3_eV_of_the_valence_band_top_percent": {"C 2p": 54, "O 2p": 43, "N 2p": 2, "the rest": 1}, "shares_within_0.3_eV_of_the_conduction_band_bottom_percent": {"O 2p": 47, "N 2p": 29, "C 2p": 20, "the rest": 3}, "shares_of_the_highest_filled_state_percent": {"C 2p": 52, "O 2p": 45, "N 2p": 2, "the rest": 1}, "shares_of_the_lowest_empty_state_percent": {"O 2p": 43, "N 2p": 27, "C 2p": 26, "the rest": 3}}, "ground_state": {"method": "r²SCAN+rVV10", "program": "our DFT code", "energy_above_hull_meV_per_atom": 477, "magnetic_order": "none"}, "notes_on_the_results": {"notes": ["The highest energy at which Rb 4p holds most of the states is −8.38 eV, with no empty range between that and the next filled states.", "The remaining notes are on the crystal's structure and ground state.", "Its volume ends 6% smaller than in the measured structure from which it began."]}, "run_times": {"this_property": ["Our DFT code, r²SCAN+rVV10 single point with density of states (80 atoms, 60 k-points, 240-point k-mesh for the density of states): 4.2 min on 16 vCPUs (AMD EPYC)."]}}